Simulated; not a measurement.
{"formula": "CaGaO(BO3)", "space_group": "Ccc2", "property": "Seebeck coefficient against doping and temperature", "of": {"carriers": "holes"}, "method": {"name": "Boltzmann equation at a constant relaxation time, on r²SCAN's bands with spin–orbit coupling", "program": "The DFT code and BoltzTraP2 26.3.1", "known_error": "In our only tests with gaps over 1 eV in r²SCAN, on three oxides and TiCoSb, whose gaps reach 2.2 eV, it fell short of all 14 measured coefficients, typically by a third."}, "notes": ["BoltzTraP2 interpolated the bands from 101 k-points that symmetry leaves distinct, and misses further points near the edges by about 2 meV.", "Each mass is that of one parabolic band with as many holes and the same conductivity or Seebeck coefficient.", "The values without an axis are for grains of all orientations side by side.", "While one sign of carrier conducts, the coefficient depends on how the relaxation time changes with energy, and not on its length. The second set of values has scattering in proportion to the density of states, which in doped crystals missed measurements by more, nearly always falling short, and sometimes had the wrong sign.", "Doping only moves the Fermi level in the static crystal's bands, which is crude at 10²¹ per cm³. Phonon drag and polarons are left out, and whether the crystal can be so doped or so heated isn't calculated.", "The remaining notes are on the crystal's structure and ground state.", "The gap in r²SCAN is typically 20 to 30% too narrow, by our tests."], "caution": "Some of these results are doubtful; see the notes after them.", "values": {"net_doping_per_cm3": [1e+18, 1e+19, 1e+20, 1e+21], "seebeck_coefficient_microvolt_per_K": {"300 K": [825, 627, 428, 229], "600 K": [870, 671, 473, 273], "900 K": [884, 686, 487, 287]}, "seebeck_coefficient_with_scattering_by_density_of_states_microvolt_per_K": {"300 K": [848, 649, 451, 254], "600 K": [884, 686, 487, 286], "900 K": [890, 692, 493, 292]}, "seebeck_coefficient_by_axis_microvolt_per_K": {"a": {"300 K": [823, 625, 426, 221], "600 K": [850, 652, 453, 252], "900 K": [871, 673, 474, 274]}, "b": {"300 K": [848, 650, 452, 267], "600 K": [918, 719, 521, 321], "900 K": [918, 720, 521, 319]}, "c": {"300 K": [822, 623, 425, 226], "600 K": [864, 666, 468, 268], "900 K": [878, 679, 481, 280]}}, "conductivity_over_relaxation_time_1e18_per_ohm_m_s": {"300 K": [0.0015, 0.015, 0.15, 1.5], "600 K": [0.0014, 0.014, 0.14, 1.4], "900 K": [0.0013, 0.013, 0.13, 1.3]}, "conductivity_over_relaxation_time_by_axis_1e18_per_ohm_m_s": {"a": {"300 K": [0.0012, 0.012, 0.12, 1.2], "600 K": [0.001, 0.01, 0.1, 1.0], "900 K": [0.00088, 0.0088, 0.088, 0.86]}, "b": {"300 K": [0.00052, 0.0052, 0.052, 0.5], "600 K": [0.00069, 0.0069, 0.069, 0.72], "900 K": [0.00077, 0.0077, 0.078, 0.79]}, "c": {"300 K": [0.0028, 0.028, 0.28, 2.8], "600 K": [0.0026, 0.026, 0.26, 2.5], "900 K": [0.0023, 0.023, 0.23, 2.3]}}, "fermi_level_below_the_valence_band_top_eV": {"300 K": [-0.2, -0.14, -0.08, -0.02], "600 K": [-0.43, -0.31, -0.19, -0.07], "900 K": [-0.68, -0.5, -0.32, -0.13]}, "conductivity_mass_in_electron_masses": {"300 K": [18, 18, 18, 19], "600 K": [20, 20, 20, 20], "900 K": [21, 21, 21, 22]}, "seebeck_mass_in_electron_masses": {"300 K": [13, 13, 13, 12], "600 K": [9.2, 9.2, 9.2, 8.8], "900 K": [6.9, 6.9, 6.8, 6.6]}, "highest_power_factor_over_relaxation_time_1e10_W_per_m_K2_s": {"300 K": 7.9, "600 K": 11, "900 K": 11}, "doping_at_that_power_factor_per_cm3": {"300 K": 1e+21, "600 K": 1e+21, "900 K": 1e+21}, "seebeck_coefficient_at_that_power_factor_microvolt_per_K": {"300 K": 229, "600 K": 273, "900 K": 287}, "gap_of_these_bands_eV": 4.68}, "structure": {"cell": {"a": 8.302, "b": 15.485, "c": 5.846}, "sites": [["Ca", "8d", 0.1421, 0.0909, 0], ["Ga", "8d", 0.0178, 0.2941, 0.2731], ["B", "8d", 0.24, 0.3917, 0.5401], ["O", "8d", 0.0368, 0.2288, 0.0182], ["O", "8d", 0.129, 0.0569, 0.5735], ["O", "8d", 0.1528, 0.3701, 0.7333], ["O", "8d", 0.1971, 0.3641, 0.3229]], "relaxed_in": "r²SCAN", "starting_structure": "a measured one from the Crystallography Open Database"}, "ground_state": {"method": "r²SCAN", "program": "dft", "energy_above_hull_meV_per_atom": 10, "magnetic_order": "none"}, "notes_on_the_results": {"notes": ["The holes are so heavy that they may hop rather than move in bands, which the calculation assumes.", "The bands have a gap of 4.68 eV, against a gap of 4.68 eV without spin–orbit coupling.", "Within 0.3 eV of their top, the valence bands have maxima at the zone-boundary point k = (0, 0, 0.5) (one valley, shared by 2 bands), at a point near k = (0, 1, 0.4) (2 valleys, in one spin–orbit branch, 0.06 eV lower), at the zone-boundary point k = (0, 1, 0.5) (one valley, 0.08 eV lower) and at the zone-boundary point k = (0, 1, 0) (one valley, 0.23 eV lower). Here k is in the reciprocal axes of the conventional cell. Valleys with a barrier of under 15 meV between them count as one. Where the coupling parts the spins, a valley that is named for a point may lie beside it.", "The highest power factor is sought among the dopings of 10¹⁷ to 10²¹ per cm³ that give the coefficient the carriers' own sign, and leave the Fermi level within 0.5 eV of the gap. At 300, 600 and 900 K it is still rising at one of those limits."]}, "run_times": {"this_property": ["r²SCAN+SOC single point with band energies, 3 runs (28 atoms, 24 k-points): from 39 s (bands at 25 k-points) to 1.7 min (bands at 89 k-points) on 16 vCPUs (AMD EPYC), summing to 3.1 min.", "BoltzTraP2, band interpolation and Boltzmann transport (28 atoms, 40 bands, 101 irreducible k-points): 9 s on 4 vCPUs (Intel Xeon).", "BoltzTraP2, band interpolation and search for valleys (28 atoms, 40 bands, 101 irreducible k-points): 2 s on 4 vCPUs (Intel Xeon).", "Together these used 50 vCPU-minutes."]}}